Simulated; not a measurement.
{"formula": "Hf4ZnC2", "space_group": "Cmcm", "property": "Bader charges", "method": {"name": "r²SCAN, with Bader's analysis of the density", "program": "our DFT code", "known_error": "In our tests on over 100 crystals, our DFT code's and VASP's mean charges of an element differed by 0.01 e in the median, and by about 0.3 e at most, in perchlorates, where our DFT code's match a calculation with all the electrons."}, "notes": ["Sites are numbered by element in the order of the structure's list, and are given only where an element's atoms differ by 0.05 e or more.", "A Bader charge is not an oxidation state: in a salt it's usually smaller, and in an alloy it also counts how the atoms share the space.", "Our own script averages the atoms' charges, and gives any maximum of the density on a bond between two like atoms of a non-metal or metalloid to those atoms.", "Electrons between the atoms, as in an electride, count as an atom's unless the density has a maximum there.", "The values leave out spin–orbit coupling."], "structure": {"cell": {"a": 3.364, "b": 11.14, "c": 11.698}, "sites": [["Hf", "4a", 0, 0, 0], ["Hf", "4c", 0, 0.4256, 0.25], ["Hf", "8f", 0, 0.2613, 0.6081], ["Zn", "4c", 0, 0.1119, 0.25], ["C", "8f", 0, 0.364, 0.0591]], "relaxed_in": "r²SCAN", "starting_structure": "a calculated one from the Alexandria database"}, "values": {"mean_charges_e": {"Hf": 1.55, "Zn": -1.69, "C": -2.25}, "charges_of_unlike_sites_e": {"Hf1": 1.81, "Hf2": 1.2, "Hf3": 1.59}, "mean_basin_volumes_Å3": {"Hf": 14.4, "Zn": 22.6, "C": 14.7}}, "ground_state": {"method": "r²SCAN", "program": "our DFT code", "energy_above_hull_meV_per_atom": 32, "magnetic_order": "none"}, "run_times": {"this_property": ["Our DFT code, r²SCAN single point with Bader charges (14 atoms, 450 k-points): 36 s on 16 vCPUs (Intel Xeon)."]}}